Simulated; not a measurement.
{"formula": "NaMgH3", "space_group": "Pnma", "property": "band gap under pressure", "method": {"name": "r²SCAN, from cells of slightly less and more volume with the shape and atoms relaxed, at 0 K", "program": "dft", "known_error": "In our tests of r²SCAN on nine mostly stiff crystals without moments, the gap's dE/d ln V was on average 1.0 eV from the measured one and its dE/dP 7 meV per GPa, though a soft crystal's error per GPa can be many times that."}, "notes": ["The remaining notes are on the crystal's structure and ground state.", "The gap in r²SCAN is typically 20 to 30% too narrow, by our tests."], "structure": {"cell": {"a": 5.415, "b": 7.604, "c": 5.333}, "sites": [["Na", "4c", 0.0317, 0.25, 0.5061], ["Mg", "4a", 0, 0, 0], ["H", "4c", -0.0245, 0.25, 0.08], ["H", "8d", 0.2075, 0.5418, 0.2938]], "relaxed_in": "r²SCAN", "starting_structure": "a measured one from the Crystallography Open Database"}, "values": {"gap_slope_with_pressure_meV_per_GPa": 117, "gap_slope_with_log_volume_eV": -4.75, "least_direct_gap_slope_with_log_volume_eV": -4.75, "hydrostatic_bulk_modulus_GPa": 40.6}, "ground_state": {"method": "r²SCAN", "program": "dft", "energy_above_hull_meV_per_atom": 0, "band_gap_eV": 4.14, "magnetic_order": "none"}, "notes_on_the_results": {"notes": ["With 2% less and more volume (steps of 0.02 in ln V), and the shape and atoms relaxed, the pressure changes by +0.84 and −0.78 GPa, which is a bulk modulus of 40.6 GPa. Each 1% of volume changes a by 0.33%, b by 0.34% and c by 0.33%.", "The r²SCAN gap changes by +92 meV when squeezed and by −98 meV when stretched, so dE/d ln V is −4.75 eV and dE/dP is 117.1 meV per GPa.", "The gap stays direct, so the least direct gap has nearly the same slope."]}, "run_times": {"this_property": ["r²SCAN relaxation in a fixed cell, 6 runs (20 atoms, 200 k-points): from 8 s (2 steps) to 13 s (3 steps) on 16 vCPUs (AMD EPYC), summing to 62 s.", "r²SCAN single point with band energies (20 atoms, 54 k-points, bands at 42 k-points): 10 s on 4 vCPUs (AMD EPYC).", "r²SCAN single point with band energies, 2 runs (20 atoms, 36 k-points, bands at 54 k-points): 5 to 7 s each on 16 vCPUs (AMD EPYC).", "Together these used 20 vCPU-minutes."]}}